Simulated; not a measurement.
{"formula": "C6H8AgIN2", "space_group": "P-1", "property": "Seebeck coefficient against doping and temperature", "of": {"carriers": "electrons"}, "method": {"name": "Boltzmann equation at a constant relaxation time, on r²SCAN's bands with spin–orbit coupling and without rVV10", "program": "The DFT code and BoltzTraP2 26.3.1", "known_error": "In our only tests with gaps over 1 eV in r²SCAN, on three oxides and TiCoSb, whose gaps reach 2.2 eV, it fell short of all 14 measured coefficients, typically by a third. Our checks add no k-points between the lines that a note describes, so a value can occasionally be off by several times what they show, above all where many bands cross near an edge, as in a supercell."}, "notes": ["Each mass is that of one parabolic band with as many electrons and the same conductivity or Seebeck coefficient.", "While one sign of carrier conducts, the coefficient depends on how the relaxation time changes with energy, and not on its length. The second set of values has scattering in proportion to the density of states, which in doped crystals missed measurements by more, nearly always falling short, and sometimes had the wrong sign.", "The highest power factor is sought among the dopings of 10¹⁷ to 10²¹ per cm³ that give the coefficient the carriers' own sign, and leave the Fermi level within 0.5 eV of the gap.", "Doping only moves the Fermi level in the static crystal's bands, which is crude at 10²¹ per cm³. Phonon drag and polarons are left out, and whether the crystal can be so doped or so heated isn't calculated.", "The remaining notes are on the crystal's structure and ground state.", "r²SCAN+rVV10 puts Cu's and Ag's filled d levels too high, so such a compound's gap is typically 0.6 to 1.1 eV too narrow, and can close."], "caution": "Some of these results are doubtful; see the notes after them.", "values": {"net_doping_per_cm3": [1e+18, 1e+19, 1e+20, 1e+21], "seebeck_coefficient_microvolt_per_K": {"300 K": [-630, -432, -235, -63], "600 K": [-694, -496, -298, -108], "900 K": [-728, -530, -332, -136]}, "seebeck_coefficient_with_scattering_by_density_of_states_microvolt_per_K": {"300 K": [-609, -411, -215, -44], "600 K": [-672, -474, -276, -84], "900 K": [-711, -512, -314, -122]}, "seebeck_coefficient_by_axis_microvolt_per_K": {"best conducting": {"300 K": [-637, -438, -242, -64], "600 K": [-699, -500, -302, -109], "900 K": [-730, -532, -333, -135]}, "second": {"300 K": [-594, -396, -195, -29], "600 K": [-651, -453, -254, -72], "900 K": [-693, -495, -297, -107]}, "third": {"300 K": [-652, -455, -267, -95], "600 K": [-736, -538, -340, -138], "900 K": [-772, -574, -376, -179]}}, "conductivity_over_relaxation_time_1e18_per_ohm_m_s": {"300 K": [0.011, 0.11, 1.1, 8.1], "600 K": [0.0086, 0.086, 0.84, 6.8], "900 K": [0.0068, 0.068, 0.67, 5.6]}, "conductivity_over_relaxation_time_by_axis_1e18_per_ohm_m_s": {"best conducting": {"300 K": [0.026, 0.26, 2.6, 21], "600 K": [0.021, 0.21, 2.1, 17], "900 K": [0.017, 0.17, 1.7, 14]}, "second": {"300 K": [0.0059, 0.059, 0.54, 2.1], "600 K": [0.0033, 0.033, 0.31, 1.8], "900 K": [0.0022, 0.021, 0.21, 1.4]}, "third": {"300 K": [0.0011, 0.011, 0.11, 1.4], "600 K": [0.0012, 0.012, 0.12, 1.2], "900 K": [0.0011, 0.011, 0.11, 1.1]}}, "fermi_level_above_the_conduction_band_bottom_eV": {"300 K": [-0.14, -0.08, -0.01, 0.1], "600 K": [-0.32, -0.2, -0.08, 0.08], "900 K": [-0.52, -0.34, -0.16, 0.05]}, "conductivity_mass_in_electron_masses": {"300 K": [2.5, 2.5, 2.6, 3.5], "600 K": [3.3, 3.3, 3.4, 4.1], "900 K": [4.2, 4.2, 4.2, 5.1]}, "seebeck_mass_in_electron_masses": {"300 K": [2.9, 2.9, 2.8, 2.1], "600 K": [2.4, 2.4, 2.3, 2.0], "900 K": [2.1, 2.1, 2.0, 1.8]}, "highest_power_factor_over_relaxation_time_1e10_W_per_m_K2_s": {"300 K": 6.5, "600 K": 10, "900 K": 12}, "doping_at_that_power_factor_per_cm3": {"300 K": 2e+20, "600 K": 4e+20, "900 K": 5e+20}, "seebeck_coefficient_at_that_power_factor_microvolt_per_K": {"300 K": -174, "600 K": -182, "900 K": -191}, "gap_of_these_bands_eV": 2.53}, "structure": {"cell": {"a": 4.496, "b": 9.459, "c": 10.604, "alpha": 111.92, "beta": 94.2, "gamma": 96.03}, "sites": [["Ag", "2i", 0.2349, 0.028, 0.4236], ["C", "2i", 0.1583, 0.2194, 0.1358], ["C", "2i", 0.3073, 0.3448, 0.2474], ["C", "2i", 0.3807, 0.6007, 0.9064], ["C", "2i", 0.4596, 0.7807, 0.1565], ["C", "2i", 0.4576, 0.563, 0.7745], ["C", "2i", 0.4592, 0.2709, -0.0126], ["N", "2i", 0.2308, 0.1821, 0.0085], ["N", "2i", 0.3325, 0.9263, 0.197], ["H", "2i", -0.0299, 0.1456, 0.1483], ["H", "2i", 0.1427, 0.9114, 0.1309], ["H", "2i", 0.1961, 0.5323, 0.9272], ["H", "2i", 0.238, 0.3694, 0.3482], ["H", "2i", 0.2956, 0.6935, 0.1671], ["H", "2i", 0.335, 0.4639, 0.6901], ["H", "2i", 0.3401, 0.2026, 0.7712], ["H", "2i", 0.4835, 1.0082, 0.187], ["I", "2i", 0.1854, 0.7631, 0.496]], "relaxed_in": "r²SCAN+rVV10", "starting_structure": "a measured one from the Crystallography Open Database"}, "ground_state": {"method": "r²SCAN+rVV10", "program": "dft", "energy_above_hull_meV_per_atom": 175, "magnetic_order": "none"}, "notes_on_the_results": {"notes": ["The bands have a gap of 2.53 eV, against a gap of 2.63 eV without spin–orbit coupling.", "Within 0.3 eV of their bottom, the conduction bands have minima at the zone-boundary point k = (0, 0.5, 0) (one valley) and at the zone-boundary point k = (0, 0, 0.5) (one valley, 0.07 eV higher). Here k is in the reciprocal axes of the conventional cell. Valleys with a barrier of under 15 meV between them count as one. Where two bands cross, the interpolation can make the crossing look like a valley.", "The sums count the calculated bands' states within 1.2 eV of the band edges, with BoltzTraP2's limit on the Fermi function's argument (fd._FD_XMAX) set to 60. For the second set, our script finds the mean squared velocity at each energy in bins of 0.005 meV, on up to eight randomly shifted k-meshes.", "BoltzTraP2 interpolated the bands from 1,284 k-points that symmetry leaves distinct, and misses further points near the edges by about 1 meV. The crystal's lattice planes lie up to 9.8 Å apart, so each k-point near a band edge was put on a line of 16 across the zone, at right angles to those planes. As a check, the sums were repeated with lines of half as many, and with a Fourier series that is smoother from one line to the next, each time with other random shifts. That changes the given tables of Seebeck coefficients and conductivities by 1% or less, with a coefficient's size taken as at least 86 μV/K and at most 500.", "The values without an axis are for grains of all orientations side by side. In so low a symmetry the axes are the conductivity's principal ones, which are found anew at each doping and temperature. It can conduct under 5% as well along the third as it does at best, so the coefficient there is of little use.", "The remaining notes are on the crystal's structure and ground state.", "The crystal's relaxation moved far from the starting structure.", "Its volume ends 7% smaller and its cell's b ends 8% shorter than in the measured structure from which it began. The calculation leaves out thermal and zero-point expansion."]}, "run_times": {"this_property": ["r²SCAN single point, 2 runs (36 atoms): 10 s (24 k-points) and 22 s (112 k-points) on 16 vCPUs (AMD EPYC).", "r²SCAN single point with band energies, 3 runs (36 atoms, 24 k-points): from 10 s (bands at 15 k-points) to 18 s (bands at 68 k-points) on 16 vCPUs (AMD EPYC), summing to 40 s.", "r²SCAN+SOC single point with band energies, 3 runs (36 atoms, 24 k-points): from 89 s (bands at 144 k-points) to 2.5 min (bands at 145 k-points) on 16 vCPUs (Intel Xeon), summing to 5.7 min.", "r²SCAN+SOC single point with band energies, 4 runs (36 atoms, 24 k-points): from 3.6 min to 8.3 min (both of those: bands at 243 k-points) on 16 vCPUs (Intel Xeon), summing to 25 min.", "BoltzTraP2, band interpolation and Boltzmann transport, 3 runs (36 atoms, 10 bands): from 9 s (644 irreducible k-points) to 15 s (1,284 irreducible k-points) on 4 vCPUs (AMD EPYC), summing to 35 s.", "BoltzTraP2, band interpolation and search for valleys (36 atoms, 10 bands, 319 irreducible k-points): 5 s on 4 vCPUs (AMD EPYC).", "Together these used 8.6 vCPU-hours."]}}